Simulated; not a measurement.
{"formula": "ScPaTi2O8", "space_group": "I-4", "property": "spin–orbit splittings at the band edges", "method": {"name": "r²SCAN with spin–orbit coupling", "program": "dft", "known_error": "In our tests on 11 semiconductors with no atom heavier than tellurium, r²SCAN's split-off energies were typically 5% under the measured ones (in Carrier and Wei, arXiv:cond-mat/0403409), while its gaps are usually too narrow, and its spin splittings have had only one test against measurement (Sakano et al., arXiv:1205.3005)."}, "notes": ["The bands, and so the gap, were made self-consistent with spin–orbit coupling, with no atom moved.", "Coordinates of k are in the reciprocal axes of the conventional cell.", "The remaining notes are on the crystal's structure and ground state.", "Few compounds of Pa have been made, so a missing competing phase is likelier than usual.", "Where empty 5f levels set the gap, that in r²SCAN can be far narrower than a hybrid functional's, and we haven't tested it against measurement.", "With spin–orbit coupling a gap in r²SCAN is usually too narrow, so it needn't be nearer the real one than the gap without."], "structure": {"cell": {"a": 5.044, "c": 10.629}, "sites": [["Sc", "2a", 0, 0, 0], ["Pa", "2c", 0, 0.5, 0.25], ["Ti", "2b", 0, 0, 0.5], ["Ti", "2d", 0, 0.5, 0.75], ["O", "8g", 0.1775, 0.2396, 0.8388], ["O", "8g", 0.1859, 0.7424, 0.413]], "relaxed_in": "r²SCAN", "starting_structure": "a calculated one from the Alexandria database"}, "values": {"r²SCAN_gap_without_the_coupling_eV": 3.29, "r²SCAN_gap_with_the_coupling_eV": 3.05, "valence_top_at": "near k = (0.11, 0.57, 0)", "conduction_bottom_at": "near k = (0.28, 0.51, 0.04)", "valence_spin_splitting_meV": 200, "conduction_spin_splitting_meV": 170}, "ground_state": {"method": "r²SCAN", "program": "dft", "energy_above_hull_meV_per_atom": 39, "magnetic_order": "none"}, "notes_on_the_results": {"notes": ["Without the coupling, neither edge is a threefold level that lies clear of the other bands, so no split-off energy is given.", "Spins at the valence edge: the band's two branches lie 205 meV apart. The edge is a valley away from the k-points at which time reversal makes them meet, so it has no linear coefficient. Of such points the band comes nearest to the edge at the zone-boundary point k = (0.5, 0, 0.5), 277 meV lower, near which its branches part by 2αk, with α of 0.79 eV Å roughly along [2 −1 −3], 0.26 roughly along [2 1 0], and next to nothing at right angles to both.", "Spins at the conduction edge: the next level's spin isn't opposed to the edge's. The edge and the nearest level with an opposed spin lie 172 meV apart. The edge is a valley away from the k-points at which time reversal makes them meet, so it has no linear coefficient. Of such points the band comes nearest to the edge at the zone-boundary point k = (0.5, 0.5, 0), 57 meV higher, near which its branches part by 2αk, with α of 0.41 eV Å roughly along [2 1 0], 0.27 roughly along [1 −2 0], and 0.07 at right angles to both."]}, "run_times": {"this_property": ["r²SCAN+SOC single point with band energies (12 atoms, 75 k-points, with a search for the band edges over many further k-points): 21 s on 16 vCPUs (Intel Xeon)."]}}